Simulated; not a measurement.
{"formula": "NaCuF4", "space_group": "P2_1/c", "property": "spin–orbit splittings at the band edges", "method": {"name": "r²SCAN with spin–orbit coupling", "program": "dft", "known_error": "In our tests on 11 semiconductors with no atom heavier than tellurium, r²SCAN's split-off energies were typically 5% under the measured ones (in Carrier and Wei, arXiv:cond-mat/0403409), while its gaps are usually too narrow, and its spin splittings have had only one test against measurement (Sakano et al., arXiv:1205.3005)."}, "notes": ["The bands, and so the gap, were made self-consistent with spin–orbit coupling, with no atom moved.", "The crystal has an inversion, which with time reversal keeps every level twofold, so no band's spins are split.", "Coordinates of k are in the reciprocal axes of the conventional cell.", "The remaining notes are on the crystal's structure and ground state.", "In our tests on oxides and fluorides of Cu or Ag that is beyond divalent, the gap in r²SCAN was typically 45 to 65% narrower than HSE06's, which may itself be too wide."], "caution": "The crystal's structure or ground state is in some doubt; see the notes after the results.", "structure": {"cell": {"a": 5.12, "b": 5.195, "c": 5.674, "beta": 104.1}, "sites": [["Na", "2a", 0, 0, 0], ["Cu", "2d", 0.5, 0, 0.5], ["F", "4e", 0.1909, 0.1547, 0.3843], ["F", "4e", 0.3639, 0.7254, 0.3293]], "relaxed_in": "r²SCAN", "starting_structure": "a calculated one from the Alexandria database"}, "values": {"r²SCAN_gap_without_the_coupling_eV": 1.51, "r²SCAN_gap_with_the_coupling_eV": 1.5, "valence_top_at": "Γ", "conduction_bottom_at": "near k = (0.31, 0, 0.41)", "valence_spin_splitting_meV": 0, "valence_spin_splitting_coefficient_α_eV_Å": 0, "conduction_spin_splitting_meV": 0, "conduction_spin_splitting_coefficient_α_eV_Å": 0}, "ground_state": {"method": "r²SCAN", "program": "dft", "energy_above_hull_meV_per_atom": 38, "magnetic_order": "none"}, "notes_on_the_results": {"notes": ["Without the coupling, neither edge is a threefold level that lies clear of the other bands, so no split-off energy is given.", "The remaining notes are on the crystal's structure and ground state.", "The crystal lies 38 meV per atom above another structure of this formula, one from our own calculations in space group Cmc2_1."]}, "run_times": {"this_property": ["r²SCAN+SOC single point with band energies (12 atoms, 60 k-points, with a search for the band edges over many further k-points): 6 s on 16 vCPUs (AMD EPYC)."]}}